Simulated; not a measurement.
{"formula": "BiCu2Te2", "space_group": "P6_3/mmc", "property": "electric field gradients and quadrupole couplings", "method": {"name": "r²SCAN+rVV10", "program": "dft", "known_error": "In our tests on 74 crystals, 83 quadrupole couplings of various elements lay typically 10% from the measured ones, and within 25% four times in five, though small ones can be far off."}, "notes": ["The gradients are for atoms at rest. Vzz is the tensor's principal value of largest size. A coupling is the size of eQVzz/h, for the isotope's tabulated quadrupole moment Q (Stone, IAEA, INDC(NDS)-0833, 2021, and for Bi arXiv:2503.19488). The gradients are calculated with harder PAW data than usual, which can change the gradients at elements other than Bi by about a tenth.", "Spin–orbit coupling is left out, which can move the gradients at and beside Bi and Te. In our tests it moved some heavy elements' by next to nothing, and Bi's in Bi₂Se₃ by over half."], "caution": "Some of these results are doubtful; see the notes after them.", "structure": {"cell": {"a": 4.184, "c": 15.713}, "sites": [["Bi", "2c", "1/3", "2/3", 0.25], ["Cu", "4e", 0, 0, 0.1562], ["Te", "4f", "1/3", "2/3", 0.5923]], "relaxed_in": "r²SCAN+rVV10", "starting_structure": "a calculated one from the Alexandria database"}, "values": {"sites": {"Bi": {"Vzz_1e21_V_per_m2": 43.0, "asymmetry": 0.0, "Vzz_axis": "along c", "isotope": "209Bi", "quadrupole_coupling_size_MHz": 438, "highest_NQR_line_MHz": 73.1}, "Cu": {"Vzz_1e21_V_per_m2": 1.89, "asymmetry": 0.0, "isotope": "63Cu", "quadrupole_coupling_size_MHz": 10.0, "highest_NQR_line_MHz": 5.01}, "Te": {"Vzz_1e21_V_per_m2": 7.63, "asymmetry": 0.0}}}, "ground_state": {"method": "r²SCAN+rVV10", "program": "dft", "energy_above_hull_meV_per_atom": 96, "magnetic_order": "none"}, "notes_on_the_results": {"notes": ["By Löwdin's projections, Bi's p orbital along the axis of Vzz holds 0.89 electrons, and the two across it 1.10 each on average. These counts move charge from anions to cations, so they compare only between sites with like neighbours, and to about 0.03 electron. In our tests such counts followed large changes of a gradient, but not always those of about 10%.", "At Cu and Te, a coarser mesh of k-points may change the gradient by up to a quarter, or by 0.04 × 10²¹ V/m² where it is small."]}, "run_times": {"this_property": ["r²SCAN+rVV10 single point with electric field gradients, 2 runs (10 atoms, 800 eV cutoff): 41 s (900 k-points) and 65 s (2,400 k-points) on 16 vCPUs (Intel Xeon).", "r²SCAN+rVV10 single point (10 atoms, 576 k-points): 75 s on 4 vCPUs (Intel Xeon).", "Together these used 33 vCPU-minutes."]}}